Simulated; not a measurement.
{"material": "amorphous SiO₂/largely crystalline HfO₂ with an oxide layer of Pm", "family": "dipole layers between amorphous silica and largely crystalline hafnia", "design": {"dopant": "Pm", "codopant": null, "share": 50}, "added_cations_1e14_per_cm2": {"Pm": 7.26}, "method": "Learned potentials made this structure. NEP89 quenched the two films, and PET-MAD relaxed them, and then, with every mass set to 25 u, melted the middle of the stack at 5000 K, held it at 3200 K for 4.5 ps, cooled it to 1400 K in 9 ps and then to 100 K, and relaxed it. r²SCAN in our DFT code at 500 eV (PAW, Γ point, dipole correction) then relaxed it for up to 12 steps, towards 0.12 eV/Å. Atoms tagged 0 stayed where the potentials put them, and those tagged 2 moved as one body. The undoped stacks' and crystalline oxides' values were calculated beforehand in our DFT code, with the same PAW files. A threshold shift is the vacuum step of a blank, which is the same stack with a layer of HfO₂, less this stack's. The learned potential is poor for open 4f shells, so it melted La in place of Pm, and only the DFT relaxation tells the two apart. There Pm is trivalent, with its 4f electrons held in the core, so their levels are left out of the gap.", "check_against_measurements": "This method missed its check: for six elements, differences between mean shifts were 0.32 V off, where 0.25 was allowed and predicting no change gives 0.44. That supports a large change's direction, and not its size. The other quantities are unchecked. No measured shift was compared for Pm.", "limits": "There is no silicon channel, gate metal or fixed charge, and the layer was put at the interface by hand. The potentials have no explicit long-range electrostatics. PET-MAD's energies favour large dipoles more than r²SCAN's do, so it probably exaggerates differences between layers. The slab's free faces can set its gap. The melt's height is fixed by an assumed volume for each oxide, which the added thickness mostly repeats.", "note": "This is one small glass. Its step scatters from glass to glass by 0.6 to 1.2 V, depending on the layer, so only the mean of many is a prediction. A state's shares are as our DFT code divides it among the atoms, and another division would give other shares.", "caution": "Some of these results are doubtful; see the notes after them.", "zero_of_the_shifts": "The blank only adds HfO₂ to HfO₂, which should shift nothing, yet its vacuum step lies 0.26 ± 0.05 V from that of the stack with no layer, for an unknown cause. So the zero of these shifts is unsure by about that much, and those from the blank were mostly more negative than the measured ones.", "threshold_shift_of_all_cells_V": {"mean": -0.532, "standard_error": 0.08, "cells": 127, "mean_from_the_stack_with_no_layer": -0.267}, "r2SCAN": {"vacuum_step_hafnia_less_silica_eV": -1.479, "slab_gap_eV": 3.793, "highest_filled_state_shares": {"O": 0.93, "Si": 0.01, "Hf": 0.0, "Pm": 0.06}, "lowest_empty_state_shares": {"O": 0.4, "Si": 0.0, "Hf": 0.6, "Pm": 0.0}, "threshold_shift_V": -0.143, "largest_force_left_eV_per_angstrom": 0.244, "dopants": {"Pm": {"effective_coordination_number": 5.14, "oxygen_bond_angstrom": 2.332, "share_of_its_oxygens_on_Si": 0.41, "share_of_its_oxygens_on_Hf": 0.55}}, "Si_O_Si_bridges": 43, "oxygens_on_one_Si": 10, "O_O_bonds": 0}, "structure_from_the_learned_potentials": {"cell_angstrom": [10.5, 10.5, 29.0], "elements": "O Si O Si O O O Si Si Si Si O O O O O O O Si O O O O O O O O Si Si O O O Si Si Si Si O O O O O Si O Si Si O O Si O O O Si Si Si O O Si O O O O O O O O O O Si Si O O Si O O O O Hf O Hf O Hf O O O O O O O Hf O O O O Hf O Hf Hf Hf Hf Hf O O O O O O O O Hf Hf O O O O O O O O Hf Hf O O Hf O Hf O O Hf O Hf O Hf O O Hf O Hf O Hf Hf O Hf O O O O Pm O Pm Pm O O O Pm O O O Pm Pm O Pm O O Pm", "tags": "11100011011101111000110011011101001011001111000111100000000100000100000112211211111112122112122122112222121111211122211212222222211211212212112211111111111111111111", "positions_angstrom": [[10.327, 5.367, 12.459], [1.326, 8.562, 10.518], [6.838, 2.733, 9.827], [8.991, 2.382, 6.194], [5.299, 9.043, 7.093], [9.316, 6.219, 5.108], [3.911, 4.822, 13.583], [9.494, 1.165, 11.13], [4.609, 7.704, 7.676], [1.666, 2.887, 10.698], [6.287, 1.025, 14.757], [1.919, 9.97, 10.017], [9.418, 9.768, 7.455], [9.575, 10.15, 11.741], [6.974, 5.346, 9.433], [2.382, 7.345, 10.358], [4.018, 5.4, 9.489], [3.86, 3.095, 7.981], [1.38, 1.75, 6.553], [6.755, 5.609, 5.1], [1.937, 3.415, 12.178], [4.687, 7.83, 9.285], [10.026, 8.776, 5.107], [5.055, 3.831, 5.842], [5.515, 4.221, 11.528], [8.672, 0.913, 9.749], [8.08, 2.36, 7.548], [3.911, 6.816, 10.276], [9.21, 5.846, 11.463], [7.994, 4.709, 11.642], [10.437, 7.407, 7.306], [0.355, 1.931, 10.612], [5.292, 5.45, 5.774], [2.692, 6.386, 6.125], [2.582, 0.727, 9.246], [8.342, 5.941, 8.734], [4.586, 6.661, 11.732], [9.516, 5.714, 9.841], [0.071, 2.704, 6.466], [8.96, 0.892, 5.489], [1.894, 3.983, 9.509], [5.107, 5.381, 12.651], [10.167, 4.107, 15.123], [9.762, 8.711, 12.446], [9.948, 10.167, 5.957], [8.339, 5.241, 7.293], [8.464, 3.611, 5.275], [7.526, 1.578, 8.857], [8.807, 2.096, 12.201], [0.839, 8.386, 12.075], [6.298, 5.74, 13.677], [4.161, 2.634, 6.459], [5.199, 0.071, 7.608], [8.218, 5.172, 5.674], [0.951, 0.298, 5.955], [2.693, 2.35, 5.787], [10.4, 7.28, 5.675], [2.547, 5.174, 7.218], [3.906, 0.121, 8.586], [10.467, 8.451, 9.644], [8.208, 7.57, 8.574], [5.4, 6.366, 7.141], [3.919, 6.022, 5.091], [6.625, 0.3, 8.316], [1.715, 1.569, 8.116], [2.921, 1.798, 10.435], [4.995, 1.237, 6.482], [9.597, 8.398, 8.305], [3.162, 4.442, 8.546], [3.12, 7.67, 7.019], [1.366, 6.71, 5.273], [6.835, 4.19, 10.566], [5.447, 6.382, 20.275], [1.899, 9.723, 23.905], [1.9, 6.226, 23.909], [6.916, 6.398, 16.597], [1.656, 6.387, 17.893], [1.898, 2.723, 23.906], [6.705, 9.753, 18.319], [7.879, 9.427, 16.725], [4.181, 0.988, 19.76], [0.686, 4.634, 18.14], [2.324, 5.998, 16.109], [0.39, 6.24, 20.3], [5.403, 9.751, 20.2], [4.304, 4.476, 21.896], [0.178, 7.819, 18.14], [9.554, 4.481, 21.894], [3.05, 7.974, 23.481], [7.761, 8.293, 19.285], [0.036, 9.694, 20.098], [9.558, 7.973, 21.896], [5.404, 8.094, 18.192], [3.047, 0.974, 23.478], [6.825, 0.976, 22.092], [9.556, 10.046, 15.692], [0.464, 9.724, 22.376], [5.715, 6.225, 22.38], [4.043, 8.086, 19.666], [9.592, 7.761, 19.798], [9.551, 0.98, 21.893], [1.579, 4.476, 22.091], [9.59, 9.728, 23.844], [9.588, 2.728, 23.845], [8.53, 5.838, 19.31], [9.592, 6.225, 23.851], [7.718, 0.707, 19.253], [3.446, 2.788, 18.745], [1.366, 9.688, 18.168], [9.984, 4.428, 19.691], [6.829, 4.477, 22.09], [0.848, 9.339, 16.13], [0.347, 2.644, 20.31], [2.492, 0.566, 17.229], [4.3, 0.975, 21.895], [7.151, 6.225, 23.908], [4.341, 9.726, 23.853], [2.85, 9.947, 19.756], [4.331, 4.434, 19.757], [8.296, 0.976, 23.477], [3.095, 6.001, 19.293], [4.341, 6.223, 23.849], [8.3, 7.974, 23.48], [1.584, 7.975, 22.09], [3.047, 4.473, 23.48], [7.148, 2.727, 23.907], [6.831, 7.974, 22.091], [5.711, 2.726, 22.379], [7.15, 9.724, 23.906], [9.584, 1.108, 19.678], [2.757, 8.162, 18.015], [5.712, 9.724, 22.38], [9.037, 2.956, 18.628], [5.262, 0.811, 18.048], [0.462, 2.726, 22.376], [6.111, 2.132, 13.577], [8.298, 4.476, 23.479], [1.576, 0.975, 22.089], [3.785, 2.049, 16.667], [0.464, 6.226, 22.38], [5.458, 2.689, 20.289], [6.776, 6.52, 18.552], [4.306, 7.981, 21.898], [4.338, 2.725, 23.848], [4.732, 7.824, 15.021], [5.189, 3.374, 16.327], [6.857, 2.728, 17.893], [2.949, 0.11, 13.29], [3.795, 2.06, 13.006], [0.447, 2.641, 16.636], [4.728, 0.797, 15.341], [5.705, 4.774, 18.393], [9.876, 1.32, 15.068], [1.453, 4.96, 13.962], [9.452, 8.797, 14.039], [7.301, 1.706, 15.848], [8.835, 7.431, 11.886], [4.724, 5.595, 15.815], [3.065, 9.396, 15.046], [6.838, 10.12, 14.227], [8.334, 3.274, 13.933], [2.501, 2.873, 15.404], [10.257, 0.538, 17.865], [6.967, 7.913, 14.658]]}, "structure_after_r2SCAN": {"cell_angstrom": [10.5, 10.5, 29.0], "elements": "O Si O Si O O O Si Si Si Si O O O O O O O Si O O O O O O O O Si Si O O O Si Si Si Si O O O O O Si O Si Si O O Si O O O Si Si Si O O Si O O O O O O O O O O Si Si O O Si O O O O Hf O Hf O Hf O O O O O O O Hf O O O O Hf O Hf Hf Hf Hf Hf O O O O O O O O Hf Hf O O O O O O O O Hf Hf O O Hf O Hf O O Hf O Hf O Hf O O Hf O Hf O Hf Hf O Hf O O O O Pm O Pm Pm O O O Pm O O O Pm Pm O Pm O O Pm", "tags": "11100011011101111000110011011101001011001111000111100000000100000100000112211211111112122112122122112222121111211122211212222222211211212212112211111111111111111111", "positions_angstrom": [[10.575, 5.469, 12.287], [1.342, 8.564, 10.491], [6.914, 2.712, 9.839], [8.991, 2.382, 6.194], [5.299, 9.043, 7.093], [9.316, 6.219, 5.108], [3.931, 4.797, 13.492], [9.518, 1.119, 11.059], [4.609, 7.704, 7.676], [1.671, 2.876, 10.664], [6.153, 1.025, 14.558], [1.901, 9.976, 9.978], [9.418, 9.768, 7.455], [9.586, 10.119, 11.695], [7.006, 5.334, 9.462], [2.387, 7.346, 10.296], [4.031, 5.398, 9.472], [3.86, 3.095, 7.981], [1.38, 1.75, 6.553], [6.755, 5.609, 5.1], [1.975, 3.339, 12.158], [4.707, 7.836, 9.278], [10.026, 8.776, 5.107], [5.055, 3.831, 5.842], [5.574, 4.215, 11.484], [8.733, 0.859, 9.665], [8.08, 2.36, 7.548], [3.911, 6.819, 10.243], [9.317, 5.829, 11.427], [8.11, 4.677, 11.659], [10.437, 7.407, 7.306], [0.389, 1.894, 10.577], [5.292, 5.45, 5.774], [2.692, 6.386, 6.125], [2.584, 0.724, 9.231], [8.342, 5.941, 8.734], [4.588, 6.662, 11.69], [9.545, 5.701, 9.797], [0.071, 2.704, 6.466], [8.96, 0.892, 5.489], [1.888, 3.996, 9.504], [5.128, 5.378, 12.569], [10.075, 4.094, 14.909], [9.8, 8.683, 12.394], [9.948, 10.167, 5.957], [8.339, 5.241, 7.293], [8.464, 3.611, 5.275], [7.553, 1.555, 8.847], [8.786, 2.066, 12.07], [0.882, 8.402, 12.055], [6.306, 5.782, 13.59], [4.161, 2.634, 6.459], [5.199, 0.071, 7.608], [8.218, 5.172, 5.674], [0.951, 0.298, 5.955], [2.693, 2.35, 5.787], [10.4, 7.28, 5.675], [2.547, 5.174, 7.218], [3.906, 0.121, 8.586], [10.469, 8.434, 9.642], [8.208, 7.57, 8.574], [5.4, 6.366, 7.141], [3.919, 6.022, 5.091], [6.625, 0.3, 8.316], [1.715, 1.569, 8.116], [2.953, 1.82, 10.39], [4.995, 1.237, 6.482], [9.597, 8.398, 8.305], [3.162, 4.442, 8.546], [3.12, 7.67, 7.019], [1.366, 6.71, 5.273], [6.931, 4.165, 10.582], [5.57, 6.461, 19.931], [2.007, 9.761, 23.539], [2.008, 6.263, 23.544], [6.963, 6.453, 16.294], [1.765, 6.445, 17.546], [2.005, 2.76, 23.54], [6.776, 9.798, 18.006], [7.998, 9.416, 16.432], [4.136, 1.005, 19.354], [0.761, 4.68, 17.743], [2.397, 6.077, 15.754], [0.553, 6.286, 19.911], [5.509, 9.789, 19.836], [4.412, 4.513, 21.53], [0.274, 7.916, 17.741], [9.661, 4.519, 21.529], [3.157, 8.012, 23.115], [7.882, 8.368, 18.968], [0.15, 9.752, 19.761], [9.665, 8.011, 21.53], [5.523, 8.138, 17.843], [3.154, 1.011, 23.112], [6.932, 1.014, 21.727], [9.776, 10.06, 15.6], [0.571, 9.761, 22.01], [5.822, 6.263, 22.014], [4.177, 8.102, 19.343], [9.713, 7.805, 19.425], [9.658, 1.018, 21.527], [1.687, 4.513, 21.725], [9.698, 9.765, 23.478], [9.696, 2.766, 23.48], [8.698, 5.948, 18.974], [9.7, 6.263, 23.486], [7.8, 0.771, 18.923], [3.546, 2.988, 18.504], [1.552, 9.75, 17.987], [10.087, 4.486, 19.308], [6.936, 4.514, 21.724], [1.254, 9.659, 15.866], [0.419, 2.689, 19.937], [2.665, 0.866, 17.664], [4.408, 1.012, 21.53], [7.259, 6.262, 23.543], [4.449, 9.764, 23.488], [2.953, 9.8, 19.647], [4.533, 4.482, 19.428], [8.403, 1.013, 23.112], [3.304, 6.005, 18.802], [4.449, 6.26, 23.483], [8.408, 8.012, 23.114], [1.692, 8.012, 21.724], [3.154, 4.51, 23.114], [7.255, 2.765, 23.541], [6.939, 8.011, 21.726], [5.818, 2.764, 22.014], [7.258, 9.762, 23.54], [9.655, 1.152, 19.341], [2.865, 8.225, 17.703], [5.82, 9.762, 22.015], [9.091, 3.009, 18.254], [5.333, 0.856, 17.719], [0.569, 2.763, 22.011], [6.076, 2.111, 13.352], [8.406, 4.513, 23.113], [1.683, 1.012, 21.723], [3.749, 2.222, 16.47], [0.571, 6.264, 22.014], [5.568, 2.664, 19.923], [6.915, 6.581, 18.238], [4.414, 8.018, 21.533], [4.445, 2.762, 23.482], [4.834, 7.839, 14.775], [5.145, 3.508, 16.201], [6.859, 2.676, 17.694], [3.168, 0.022, 12.838], [3.856, 2.027, 12.744], [0.339, 2.702, 16.412], [4.544, 0.92, 15.093], [6.074, 4.744, 18.237], [9.779, 1.314, 14.881], [1.485, 4.809, 13.871], [9.482, 8.792, 13.986], [7.181, 1.728, 15.625], [8.865, 7.396, 11.876], [4.786, 5.705, 15.538], [3.289, 9.4, 14.627], [6.55, 10.062, 14.092], [8.304, 3.067, 13.869], [2.34, 2.902, 15.28], [10.337, 0.54, 17.545], [7.069, 7.94, 14.493]]}, "notes_on_the_results": {"known_limit": "Where our DFT code holds a lanthanide's 4f shell in the core, it uses pslibrary's PAW files with an added f projector. That projector was set by agreement with VASP, so a repeat in VASP isn't wholly independent. "}, "run_times": ["melt and quench of 2 cells with the learned potential PET-MAD, 64 runs (164 atoms): 2,072 to 5,028 s each on 4 vCPUs (AMD EPYC, Intel Xeon).", "r²SCAN relaxation in our DFT code, 128 runs (164 atoms): 156 to 1,005 s each on 16 vCPUs (AMD EPYC, Intel Xeon).", "HSE06 single point in our DFT code, 4 runs (164 atoms): 430 to 716 s each on 16 vCPUs (AMD EPYC, Intel Xeon)."]}